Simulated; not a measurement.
{"formula": "CrRh4Pt4", "space_group": "I4/mmm", "property": "electric field gradients and quadrupole couplings", "method": {"name": "r²SCAN", "program": "dft", "known_error": "These runs use the DFT code's usual PAW data, as the ground state did."}, "notes": ["The gradients are for atoms at rest. Vzz is the tensor's principal value of largest size. A coupling is the size of eQVzz/h, for the isotope's tabulated quadrupole moment Q (Stone, IAEA, INDC(NDS)-0833, 2021).", "Spin–orbit coupling is left out, which can move the gradients at and beside Pt. In our tests it moved some heavy elements' by next to nothing, and Bi's in Bi₂Se₃ by over half.", "We haven't compared a gradient at Pt with measurement, so the known error doesn't cover it.", "The gradients are those of the magnetic state, whose order, uneven filling of the orbitals or slight distortion can give a site a gradient or an asymmetry that the structure's symmetry forbids. Where it makes a site's atoms differ, the largest is given. An NQR line leaves out the hyperfine field of that order, which would split it.", "The remaining notes are on the crystal's structure and ground state.", "r²SCAN puts the magnetic metals Cr, Fe and Co too low in energy beside many of their compounds, so one that has been made can seem unstable, most of all where that element is among its competing phases.", "r²SCAN can give a metal moments that are too large, or that the real one lacks, and can choose the wrong order."], "caution": "Some of these results are doubtful; see the notes after them.", "values": {"sites": {"Cr": {"Vzz_1e21_V_per_m2": -0.51, "asymmetry": 0.0, "isotope": "53Cr", "quadrupole_coupling_size_MHz": 1.84, "highest_NQR_line_MHz": 0.921}, "Rh": {"Vzz_1e21_V_per_m2": 0.86, "asymmetry": 0.98}, "Pt": {"Vzz_1e21_V_per_m2": -1.65, "asymmetry": 0.97}}}, "structure": {"cell": {"a": 8.18, "c": 3.852}, "sites": [["Cr", "2a", 0, 0, 0], ["Rh", "8h", 0.3381, 0.3381, 0], ["Pt", "8i", 0.3255, 0, 0]], "relaxed_in": "r²SCAN", "starting_structure": "a calculated one, made by putting other elements into a structure from the Materials Project or the Crystallography Open Database and relaxing it with the learned potential PET-OMat"}, "ground_state": {"method": "r²SCAN", "program": "dft", "energy_above_hull_meV_per_atom": 4, "magnetic_order": "ferrimagnetic"}, "notes_on_the_results": {"notes": ["At Pt, a coarser mesh of k-points changes the gradient by 6%.", "By Löwdin's projections in the DFT code, Pt's d orbitals hold 8.90 electrons, and dxy + dx²−y² − (dxz + dyz)/2 − dz² is +0.02, with z along the axis of Vzz. These counts move charge from anions to cations, so they compare only between sites with like neighbours, and to about 0.03 electron. A positive imbalance makes Vzz more positive, but uneven p orbitals, which aren't counted, often outweigh it.", "The gradient at Pt is what is left of large parts that cancel.", "At Cr and Rh, a coarser mesh of k-points may change the gradient by up to a quarter, or by 0.04 × 10²¹ V/m² where it is small.", "Where the asymmetry is near 1, Vzz's sign and axis say little."]}, "run_times": {"this_property": ["r²SCAN single point with electric field gradients (9 atoms, 3,000 k-points, spin-polarised): 1.9 min on 16 vCPUs (Intel Xeon).", "r²SCAN single point with electric field gradients on a coarser k-mesh as a check (9 atoms, 1,536 k-points, spin-polarised): 1.8 min on 4 vCPUs (Intel Xeon).", "r²SCAN single point (9 atoms, 648 k-points, spin-polarised): 91 s on 4 vCPUs (AMD EPYC).", "Together these used 44 vCPU-minutes."]}}